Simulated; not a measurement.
{"formula": "LaY2Ni2", "space_group": "C2/c", "property": "optical response and colour of a metal", "method": {"name": "r²SCAN", "program": "dft", "known_error": "In our tests on 21 metals, its reflectance near 633 nm missed the measured one by 4 percentage points in the median, but by 19 to 28 in copper, TiN and AuAl₂, and in an earlier test by 38 in VN."}, "notes": ["The spectrum is that of independent particles, without local fields or spin–orbit coupling. The free electrons' damping isn't calculated, but taken as 0.1 eV. The transitions between bands are smeared by 0.1 eV, and their lifetimes, which would smooth peaks and dips, are left out.", "A reflectance is a flat surface's at normal incidence, and the colour is that of its mirror reflection in daylight. They and ε are means over polarisations. The film is free-standing and has that mean ε, and the sunlight is AM1.5G. The sphere is far smaller than the wavelength, and a value for a range is a mean over photon energy.", "r²SCAN misplaces the f levels of La, so the transitions from or to them are unreliable.", "The lowest plasmon is taken as the first energy at which ε₁ rises through zero with an ε₂ under 2, or under 5 if that zero is sharp. The strongest peak of energy loss can lie far higher. Over 8 eV ε₁ often grazes zero, so the plasmon can be many eV wide, and another zero could have counted. Its energy hasn't been tested against measurement."], "values": {"unscreened_plasma_energy_of_free_electrons_eV": 2.39, "least_unscreened_plasma_energy_over_polarisations_eV": 2.06, "polarisation_of_plasmon_and_onset": "in the direction in which the crystal conducts best", "lowest_plasmon_eV": 11.79, "interband_onset_eV": null, "reflectance_percent": {"450 nm": 55, "550 nm": 55, "633 nm": 55, "650 nm": 55}, "permittivity_at_633_nm": {"ε1": -0.76, "ε2": 21}, "interband_ε2": {"0.5 eV": 63, "0.75 eV": 48, "1 eV": 33, "1.25 eV": 29, "1.5 eV": 25, "2 eV": 20, "3 eV": 13, "5 eV": 6.1}, "plasmonic_quality_−ε1/ε2_at_633_nm": 0.04, "colour_CIELAB": {"L*": 79, "a*": -1, "b*": 0, "C*": 1}, "sunlight_absorbed_by_an_opaque_piece_percent": 42, "daylight_through_a_10_nm_film_percent": 23, "width_of_hyperbolic_range_eV": 0.0, "absorption_of_a_small_sphere_in_water_um2_per_um3": {"400 to 700 nm": 16, "700 to 1350 nm": 5.3}, "mean_interband_ε2_from_800_to_2500_nm": 37}, "structure": {"cell": {"a": 11.623, "b": 5.866, "c": 7.18, "beta": 100.35}, "sites": [["La", "4e", 0, 0.0711, 0.25], ["Y", "8f", 0.1646, 0.4038, 0.6537], ["Ni", "8f", 0.1715, 0.1089, 0.0232]], "relaxed_in": "r²SCAN", "starting_structure": "a calculated one from the Alexandria database"}, "ground_state": {"method": "r²SCAN", "program": "dft", "energy_above_hull_meV_per_atom": 62, "magnetic_order": "none"}, "notes_on_the_results": {"notes": ["The free electrons' plasma energy is 2.39 eV (2.9 nearly perpendicular to the bc plane, 2.1 along b and 2.1 at 5° from c). The plasmon is given for light polarised in the direction in which the crystal conducts best. With the transitions between bands, the lowest plasmon lies at 11.79 eV, where that polarisation's ε₁ rises through zero and ε₂, with the free electrons' part, is 0.69.", "For light polarised in the direction in which the crystal conducts best, the ε₂ of the transitions between bands is already over 1 at 0.3 eV, the lowest energy that is looked at, so no onset is given. A clear window, in which it stays under 1 just above the plasmon, is looked for only where the plasmon lies under 5 eV.", "At 633 nm, by axis, ε is −3.8 + 23i at 7° from a, −0.50 + 17i along b and 2.1 + 23i nearly perpendicular to the ab plane. Depending on the polarisation, the reflectance runs from 51 to 59%, a contrast of 8 points.", "The absorption of a small sphere of it in water has no strong, clear peak between 0.5 and 5 eV, but rises to 86 μm² per μm³ by 5 eV. The sphere's plasmon needs ε₁ near −3.5 and a small ε₂.", "From 0.31 eV to 2.30 eV, ε₁ is negative for one polarisation and positive for another. But to count as hyperbolic it has to be larger in size than ε₂ in both, and no such range is 0.05 eV wide. Within that stretch it comes nearest at 0.49 eV, where ε is −25 + 80i along a and 16 + 51i perpendicular to the ab plane."]}, "run_times": {"this_property": ["r²SCAN single point with independent-particle optics (10 atoms, 288 k-points, 202 bands, k·p interpolation between the k-points): 64 s on 16 vCPUs (AMD EPYC)."]}}